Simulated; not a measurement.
{"formula": "SrSnO3", "space_group": "I4/mcm", "property": "core-level shift in X-ray photoemission", "of": {"line": "Sn 3d", "reference": "white tin, in space group 141"}, "method": {"name": "r²SCAN without spin–orbit coupling, with a core electron taken out of one atom in a supercell of 80 atoms, and the valence electrons relaxed (ΔSCF). Our own script subtracts the reference crystal's result", "program": "VASP 6.6.1, with our DFT code and pydefect 0.10.1 for a charged supercell's images", "known_error": "In our tests on 16 lines of oxides with a gap, 11 shifts were 0.4 to 1.5 eV above the measured ones, by 1.1 on average, and the others, which were Ti's and those of the narrow-gap Bi₂O₂Se, were up to 0.8 below them."}, "notes": ["The hole leaves the supercell charged. The screening part includes a correction of +0.52 eV for its periodic images, with the electrons' permittivity of 3.9 to 4.0 that our DFT code gives in r²SCAN.", "Counted from the valence band's top, as the known error's measurements of such crystals are too, a shift tells as much of that top as of the atom's charge. Counted from the Fermi level, as most spectra are, the line would lie higher by up to that top's real distance from the conduction band. The top is r²SCAN's, whose error differs between kinds of state, so a small shift between two crystals with unlike tops may be the functional's.", "A positive shift is a higher binding energy than the reference's. The initial-state part is from the level's depth in the ground state, and the screening part is positive where the hole is screened less well than in the reference. Satellites, vibrations and surfaces are left out.", "The level's depth is from the crystal's own cell, and the screening part from two runs of the supercell with the same settings, with the hole and without. There the hole's atom is a species of its own, and the others may have softer PAW files.", "The reference was calculated at its measured structure.", "The remaining notes are on the crystal's structure and ground state.", "A real form can lie above another if it is made at high pressure or temperature. DFT can also misrank two forms, as r²SCAN puts rutile above anatase, and hcp Co above bcc.", "The gap in r²SCAN is typically 20 to 30% too narrow, by our tests."], "values": {"binding_energy_from_the_valence_band_top_eV": 484.23, "binding_energy_shift_eV": -0.67, "initial_state_part_eV": -2.46, "screening_part_eV": 1.79, "counted_from": "the valence band's top", "reference_counted_from": "the Fermi level"}, "structure": {"cell": {"a": 5.675, "c": 8.225}, "sites": [["Sr", "4b", 0, 0.5, 0.25], ["Sn", "4c", 0, 0, 0], ["O", "4a", 0, 0, 0.25], ["O", "8h", 0.1979, 0.6979, 0]], "relaxed_in": "r²SCAN", "starting_structure": "a calculated one from the Materials Project"}, "ground_state": {"method": "r²SCAN", "program": "our DFT code", "energy_above_hull_meV_per_atom": 7, "magnetic_order": "none"}, "notes_on_the_results": {"notes": ["The remaining notes are on the crystal's structure and ground state.", "The crystal lies 7 meV per atom above another structure of this formula, a measured one (COD 9014162) in space group Pnma."]}, "run_times": {"this_property": ["Our DFT code, r²SCAN DFPT permittivity and Born charges with their ground state (10 atoms, 5×5×5 k-mesh, 5×5×5 k-mesh for the density and further k-points of its own for the field's response): 6 s on 16 vCPUs (AMD EPYC).", "pydefect, image-charge correction: 1 s on 4 vCPUs (AMD EPYC).", "Its runs, timed or not, include those on its reference."]}}